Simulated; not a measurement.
{"formula": "Bi2(SO4)(TeO3)2", "space_group": "C2/c", "property": "Seebeck coefficient against doping and temperature", "of": {"carriers": "electrons"}, "method": {"name": "Boltzmann equation at a constant relaxation time, on HSE06's bands with spin–orbit coupling, as our own script fitted them to its levels and r²SCAN's", "program": "The DFT code and BoltzTraP2 26.3.1", "known_error": "In our only tests with gaps over 1 eV in r²SCAN, on three oxides and TiCoSb, whose gaps reach 2.2 eV, it fell short of all 14 measured coefficients, typically by a third."}, "notes": ["BoltzTraP2 interpolated the bands from 111 k-points that symmetry leaves distinct, and misses further points near the edges by about 3 meV.", "Each mass is that of one parabolic band with as many electrons and the same conductivity or Seebeck coefficient.", "The values without an axis are for grains of all orientations side by side. In so low a symmetry the axes are the conductivity's principal ones, which are found anew at each doping and temperature.", "While one sign of carrier conducts, the coefficient depends on how the relaxation time changes with energy, and not on its length. The second set of values has scattering in proportion to the density of states, which in doped crystals missed measurements by more, nearly always falling short, and sometimes had the wrong sign.", "The highest power factor is sought among the dopings of 10¹⁷ to 10²¹ per cm³ that give the coefficient the carriers' own sign, and leave the Fermi level within 0.5 eV of the gap.", "Doping only moves the Fermi level in the static crystal's bands, which is crude at 10²¹ per cm³. Phonon drag and polarons are left out, and whether the crystal can be so doped or so heated isn't calculated.", "The remaining notes are on the crystal's structure and ground state.", "With spin–orbit coupling a gap in r²SCAN is usually too narrow, so it needn't be nearer the real one than the gap without."], "caution": "Some of these results are doubtful; see the notes after them.", "values": {"net_doping_per_cm3": [1e+18, 1e+19, 1e+20, 1e+21], "seebeck_coefficient_microvolt_per_K": {"300 K": [-662, -464, -270, -102], "600 K": [-736, -538, -340, -146], "900 K": [-768, -570, -371, -172]}, "seebeck_coefficient_with_scattering_by_density_of_states_microvolt_per_K": {"300 K": [-594, -396, -202, -56], "600 K": [-691, -493, -297, -117], "900 K": [-741, -542, -345, -154]}, "seebeck_coefficient_by_axis_microvolt_per_K": {"best conducting": {"300 K": [-675, -477, -284, -112], "600 K": [-744, -545, -347, -149], "900 K": [-769, -570, -372, -170]}, "second": {"300 K": [-642, -444, -248, -69], "600 K": [-718, -519, -322, -133], "900 K": [-768, -570, -372, -182]}, "third": {"300 K": [-634, -436, -240, -71], "600 K": [-717, -519, -322, -137], "900 K": [-761, -563, -365, -173]}}, "conductivity_over_relaxation_time_1e18_per_ohm_m_s": {"300 K": [0.0078, 0.078, 0.76, 5.8], "600 K": [0.0053, 0.052, 0.52, 4.3], "900 K": [0.0039, 0.039, 0.39, 3.4]}, "conductivity_over_relaxation_time_by_axis_1e18_per_ohm_m_s": {"best conducting": {"300 K": [0.016, 0.16, 1.5, 13], "600 K": [0.011, 0.11, 1.1, 9.8], "900 K": [0.0087, 0.087, 0.86, 7.6]}, "second": {"300 K": [0.0043, 0.043, 0.41, 2.5], "600 K": [0.0024, 0.024, 0.23, 1.8], "900 K": [0.0017, 0.017, 0.17, 1.4]}, "third": {"300 K": [0.0037, 0.037, 0.34, 1.9], "600 K": [0.002, 0.02, 0.19, 1.4], "900 K": [0.0014, 0.014, 0.14, 1.2]}}, "fermi_level_above_the_conduction_band_bottom_eV": {"300 K": [-0.14, -0.08, -0.02, 0.07], "600 K": [-0.34, -0.22, -0.1, 0.04], "900 K": [-0.56, -0.38, -0.2, 0.0]}, "conductivity_mass_in_electron_masses": {"300 K": [3.6, 3.6, 3.7, 4.9], "600 K": [5.4, 5.4, 5.5, 6.5], "900 K": [7.2, 7.2, 7.3, 8.3]}, "seebeck_mass_in_electron_masses": {"300 K": [3.7, 3.7, 3.7, 3.7], "600 K": [3.3, 3.3, 3.3, 2.9], "900 K": [2.8, 2.8, 2.8, 2.5]}, "highest_power_factor_over_relaxation_time_1e10_W_per_m_K2_s": {"300 K": 7.4, "600 K": 10, "900 K": 10}, "doping_at_that_power_factor_per_cm3": {"300 K": 4e+20, "600 K": 6e+20, "900 K": 8e+20}, "seebeck_coefficient_at_that_power_factor_microvolt_per_K": {"300 K": -162, "600 K": -191, "900 K": -196}, "gap_of_these_bands_eV": 4.53}, "structure": {"cell": {"a": 15.829, "b": 7.563, "c": 8.117, "beta": 112.79}, "sites": [["Bi", "8f", 0.1814, 0.1479, 0.1436], ["Te", "8f", 0.1139, 0.4263, 0.4647], ["S", "4e", 0, 0.8979, 0.25], ["O", "8f", 0.0128, 0.214, 0.9083], ["O", "8f", 0.0833, 0.0093, 0.2988], ["O", "8f", 0.1244, 0.3703, 0.2461], ["O", "8f", 0.1957, 0.2665, 0.6218], ["O", "8f", 0.2013, 0.3879, 0.0056]], "relaxed_in": "r²SCAN", "starting_structure": "a calculated one from the Materials Cloud three-dimensional crystals database, as copied in the data set Massive Atomic Diversity"}, "ground_state": {"method": "r²SCAN", "program": "dft", "energy_above_hull_meV_per_atom": 0, "magnetic_order": "none"}, "notes_on_the_results": {"notes": ["The bands are r²SCAN's, corrected by a fit to HSE06's own levels at 48 k-points. Near the edges the fit misses a point that is left out of it by about 10 meV, on average.", "The bands have a gap of 4.53 eV, against a gap of 3.67 eV in r²SCAN with spin–orbit coupling.", "Within 0.3 eV of their bottom, the conduction bands have minima at the zone-boundary point k = (1, 0, 0) (one valley) and at the zone-boundary point k = (1, 0, 0) (one valley, 0.07 eV higher). Here k is in the reciprocal axes of the conventional cell. Near the valence band's top the fit misses one of HSE06's own levels by 32 meV. Valleys with a barrier of under 15 meV between them count as one.", "The remaining notes are on the crystal's structure and ground state.", "Without spin–orbit coupling, a wide gap in r²SCAN of an oxide of Bi is typically within about 10% of the measured edge of absorption."]}, "run_times": {"this_property": ["r²SCAN+SOC single point with band energies, 7 runs (30 atoms, 3×3×3 k-mesh): from 21 s (bands at 6 k-points) to 1.7 min (bands at 55 k-points) on 16 vCPUs (AMD EPYC), summing to 5.2 min.", "Gaussian-process model of a hybrid's correction to the bands, 4 runs: 1 to 3 s each on 4 vCPUs (Intel Xeon), summing to 7 s.", "HSE06+SOC single point with band energies, 7 runs (30 atoms, 12 k-points, bands at 6 k-points, light settings): 92 s to 2.1 min each on 32 vCPUs, summing to 12 min.", "BoltzTraP2, band interpolation and Boltzmann transport (30 atoms, 20 bands, 111 irreducible k-points): 6 s on 4 vCPUs (Intel Xeon).", "BoltzTraP2, band interpolation and search for valleys (30 atoms, 20 bands, 111 irreducible k-points): 2 s on 4 vCPUs (Intel Xeon).", "Together these used 7.8 vCPU-hours."]}}